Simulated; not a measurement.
{"series": "surface segregation, as the strain changes (dopant: S; crystal: Si; face: (001)-2×1; cover: H)", "what_changes": "the strain", "about": "These values are gathered from the members' own records, and the series may have further members that aren't given here. A pair of members is compared in the methods that have both. The methods disagree on it if two put it in opposite orders, each by more than any stated margin, and it's otherwise too close to tell if one is within that margin. Signs are counted likewise. A percentage is null where the mean size is within the margin. Agreement between methods doesn't show that they're right.", "quantities": [{"quantity": "the segregation energy from a deep layer to the lowest site in the outermost layer of the atoms that it replaces, with any cover left in place, in eV", "methods_and_checks": ["Plane-wave PAW DFT on slabs in the DFT code, with no zero-point terms. The structures were relaxed with r²SCAN+rVV10, and any other method is a single point on those. This sort of step missed our check against measurements. Against 6 measured segregation enthalpies on Si(001) and Ge(001), r²SCAN+rVV10 was off by 0.29 eV on average (53% of their mean size), and too low in 4. On the same structures the error was 0.30 eV (53%) in HSE06-D3(BJ), 0.26 eV (47%) in rev-vdW-DF2, 0.28 eV (51%) in RPBE. Of 9 differences over 0.3 eV between those cases, r²SCAN+rVV10 had the right sign in 8, and was off by 0.39 eV (72%) on average. The references are all one laboratory's, from growth that may not have reached equilibrium, and no compound was checked. RPBE has no dispersion term, so can put a state that dispersion binds, as it does a large adsorbed molecule, far too high. The methods' agreement is therefore also counted without it. "], "members": [{"member": "strained by −1.5% in its plane", "note": "Its own record lists a doubt.", "r²SCAN+rVV10": -0.58, "HSE06-D3(BJ)": -0.88, "rev-vdW-DF2": -0.48, "RPBE": -0.46}, {"member": "none", "note": "Its own record lists a doubt.", "r²SCAN+rVV10": -0.55, "HSE06-D3(BJ)": -0.81, "rev-vdW-DF2": -0.47, "RPBE": -0.48}, {"member": "strained by +1.5% in its plane", "note": "Its own record lists a doubt.", "r²SCAN+rVV10": -0.45, "HSE06-D3(BJ)": -0.68, "rev-vdW-DF2": -0.39, "RPBE": -0.45}, {"member": "strained by +3.0% in its plane", "note": "Its own record lists a doubt. The program warned of one of its states in HSE06-D3(BJ).", "r²SCAN+rVV10": 0.29, "HSE06-D3(BJ)": 0.14, "rev-vdW-DF2": 0.38, "RPBE": 0.35}], "agreement": {"margin": 0.03, "all methods but RPBE": {"on_each_member's_sign": {"agree": 4, "disagree": 0}, "on_each_pair's_order": {"agree": 5, "disagree": 0, "too_close_to_tell": 1}}, "all methods": {"on_each_member's_sign": {"agree": 4, "disagree": 0}, "on_each_pair's_order": {"agree": 3, "disagree": 0, "too_close_to_tell": 3}}, "HSE06-D3(BJ) against r²SCAN+rVV10": {"on_each_member's_sign": {"agree": 4, "disagree": 0}, "on_each_pair's_order": {"agree": 5, "disagree": 0, "too_close_to_tell": 1}, "mean_difference": -0.235, "mean_absolute_difference_as_percent_of_the_mean_size": 50.3, "mean_absolute_difference_in_changes_between_members_as_percent_of_their_mean_size": 17.7}, "rev-vdW-DF2 against r²SCAN+rVV10": {"on_each_member's_sign": {"agree": 4, "disagree": 0}, "on_each_pair's_order": {"agree": 5, "disagree": 0, "too_close_to_tell": 1}, "mean_difference": 0.0825, "mean_absolute_difference_as_percent_of_the_mean_size": 17.6, "mean_absolute_difference_in_changes_between_members_as_percent_of_their_mean_size": 4.8}, "RPBE against r²SCAN+rVV10": {"on_each_member's_sign": {"agree": 4, "disagree": 0}, "on_each_pair's_order": {"agree": 3, "disagree": 0, "too_close_to_tell": 3}, "mean_difference": 0.0625, "mean_absolute_difference_as_percent_of_the_mean_size": 13.4, "mean_absolute_difference_in_changes_between_members_as_percent_of_their_mean_size": 13.7}}}, {"quantity": "the segregation energy from a deep layer to the lowest site in the second outermost layer of the atoms that it replaces, with any cover left in place, in eV", "methods_and_checks": ["Plane-wave PAW DFT on slabs in the DFT code, with no zero-point terms. The structures were relaxed with r²SCAN+rVV10, and any other method is a single point on those. This sort of step missed our check against measurements. Against 6 measured segregation enthalpies on Si(001) and Ge(001), r²SCAN+rVV10 was off by 0.29 eV on average (53% of their mean size), and too low in 4. On the same structures the error was 0.30 eV (53%) in HSE06-D3(BJ), 0.26 eV (47%) in rev-vdW-DF2, 0.28 eV (51%) in RPBE. Of 9 differences over 0.3 eV between those cases, r²SCAN+rVV10 had the right sign in 8, and was off by 0.39 eV (72%) on average. The references are all one laboratory's, from growth that may not have reached equilibrium, and no compound was checked. RPBE has no dispersion term, so can put a state that dispersion binds, as it does a large adsorbed molecule, far too high. The methods' agreement is therefore also counted without it. "], "members": [{"member": "strained by −1.5% in its plane", "note": "Its own record lists a doubt.", "r²SCAN+rVV10": -0.17, "HSE06-D3(BJ)": -0.33, "rev-vdW-DF2": -0.12, "RPBE": -0.14}, {"member": "none", "note": "Its own record lists a doubt.", "r²SCAN+rVV10": -0.23, "HSE06-D3(BJ)": -0.38, "rev-vdW-DF2": -0.18, "RPBE": -0.21}, {"member": "strained by +1.5% in its plane", "note": "Its own record lists a doubt. The program warned of one of its states in HSE06-D3(BJ).", "r²SCAN+rVV10": -0.33, "HSE06-D3(BJ)": -0.53, "rev-vdW-DF2": -0.17, "RPBE": -0.2}, {"member": "strained by +3.0% in its plane", "note": "Its own record lists a doubt. The program warned of one of its states in HSE06-D3(BJ).", "r²SCAN+rVV10": -0.43, "HSE06-D3(BJ)": -0.61, "rev-vdW-DF2": -0.24, "RPBE": -0.31}], "agreement": {"margin": 0.03, "all methods but RPBE": {"on_each_member's_sign": {"agree": 4, "disagree": 0}, "on_each_pair's_order": {"agree": 5, "disagree": 0, "too_close_to_tell": 1}}, "all methods": {"on_each_member's_sign": {"agree": 4, "disagree": 0}, "on_each_pair's_order": {"agree": 5, "disagree": 0, "too_close_to_tell": 1}}, "HSE06-D3(BJ) against r²SCAN+rVV10": {"on_each_member's_sign": {"agree": 4, "disagree": 0}, "on_each_pair's_order": {"agree": 6, "disagree": 0}, "mean_difference": -0.172, "mean_absolute_difference_as_percent_of_the_mean_size": 59.5, "mean_absolute_difference_in_changes_between_members_as_percent_of_their_mean_size": 19.3}, "rev-vdW-DF2 against r²SCAN+rVV10": {"on_each_member's_sign": {"agree": 4, "disagree": 0}, "on_each_pair's_order": {"agree": 5, "disagree": 0, "too_close_to_tell": 1}, "mean_difference": 0.113, "mean_absolute_difference_as_percent_of_the_mean_size": 38.8, "mean_absolute_difference_in_changes_between_members_as_percent_of_their_mean_size": 60.2}, "RPBE against r²SCAN+rVV10": {"on_each_member's_sign": {"agree": 4, "disagree": 0}, "on_each_pair's_order": {"agree": 5, "disagree": 0, "too_close_to_tell": 1}, "mean_difference": 0.075, "mean_absolute_difference_as_percent_of_the_mean_size": 25.9, "mean_absolute_difference_in_changes_between_members_as_percent_of_their_mean_size": 47.7}}}, {"quantity": "the segregation energy from a deep layer to a bare top site, whose covering atom goes to the gas as half a molecule, in eV", "methods_and_checks": ["Plane-wave PAW DFT on slabs in the DFT code, with no zero-point terms. The structures were relaxed with r²SCAN+rVV10, and any other method is a single point on those. This sort of step missed our check against measurements. Against 6 measured segregation enthalpies on Si(001) and Ge(001), r²SCAN+rVV10 was off by 0.29 eV on average (53% of their mean size), and too low in 4. On the same structures the error was 0.30 eV (53%) in HSE06-D3(BJ), 0.26 eV (47%) in rev-vdW-DF2, 0.28 eV (51%) in RPBE. Of 9 differences over 0.3 eV between those cases, r²SCAN+rVV10 had the right sign in 8, and was off by 0.39 eV (72%) on average. The references are all one laboratory's, from growth that may not have reached equilibrium, and no compound was checked. RPBE has no dispersion term, so can put a state that dispersion binds, as it does a large adsorbed molecule, far too high. The methods' agreement is therefore also counted without it. "], "members": [{"member": "strained by −1.5% in its plane", "note": "Its own record lists a doubt. The program warned of one of its states in HSE06-D3(BJ).", "r²SCAN+rVV10": -1.23, "HSE06-D3(BJ)": -1.34, "rev-vdW-DF2": -1.1, "RPBE": -1.22}, {"member": "none", "note": "Its own record lists a doubt. The program warned of one of its states in HSE06-D3(BJ).", "r²SCAN+rVV10": -1.24, "HSE06-D3(BJ)": -1.38, "rev-vdW-DF2": -1.08, "RPBE": -1.21}, {"member": "strained by +1.5% in its plane", "note": "Its own record lists a doubt. The program warned of one of its states in HSE06-D3(BJ).", "r²SCAN+rVV10": -1.25, "HSE06-D3(BJ)": -1.38, "rev-vdW-DF2": -1.09, "RPBE": -1.23}, {"member": "strained by +3.0% in its plane", "note": "Its own record lists a doubt. The program warned of one of its states in HSE06-D3(BJ).", "r²SCAN+rVV10": -1.21, "HSE06-D3(BJ)": -1.32, "rev-vdW-DF2": -1.07, "RPBE": -1.24}], "agreement": {"margin": 0.03, "all methods but RPBE": {"on_each_member's_sign": {"agree": 4, "disagree": 0}, "on_each_pair's_order": {"agree": 0, "disagree": 0, "too_close_to_tell": 6}}, "all methods": {"on_each_member's_sign": {"agree": 4, "disagree": 0}, "on_each_pair's_order": {"agree": 0, "disagree": 0, "too_close_to_tell": 6}}, "HSE06-D3(BJ) against r²SCAN+rVV10": {"on_each_member's_sign": {"agree": 4, "disagree": 0}, "on_each_pair's_order": {"agree": 1, "disagree": 0, "too_close_to_tell": 5}, "mean_difference": -0.122, "mean_absolute_difference_as_percent_of_the_mean_size": 9.9, "mean_absolute_difference_in_changes_between_members_as_percent_of_their_mean_size": null}, "rev-vdW-DF2 against r²SCAN+rVV10": {"on_each_member's_sign": {"agree": 4, "disagree": 0}, "on_each_pair's_order": {"agree": 0, "disagree": 0, "too_close_to_tell": 6}, "mean_difference": 0.147, "mean_absolute_difference_as_percent_of_the_mean_size": 12.0, "mean_absolute_difference_in_changes_between_members_as_percent_of_their_mean_size": null}, "RPBE against r²SCAN+rVV10": {"on_each_member's_sign": {"agree": 4, "disagree": 0}, "on_each_pair's_order": {"agree": 0, "disagree": 0, "too_close_to_tell": 6}, "mean_difference": 0.0075, "mean_absolute_difference_as_percent_of_the_mean_size": 1.8, "mean_absolute_difference_in_changes_between_members_as_percent_of_their_mean_size": null}}}]}